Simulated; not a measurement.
{"title": "A matched pair for the selective deposition of Ru: Ru(EtCp)₂, with Et₂S₂ as the inhibitor, on TiN(100) and on Si₃N₄", "precursor": "Ru(EtCp)₂ [bis(ethylcyclopentadienyl)ruthenium]", "inhibitor": "Et₂S₂ [diethyl disulfide]", "series": ["Selective deposition: Ru(EtCp)₂ [bis(ethylcyclopentadienyl)ruthenium], after each inhibitor, on two surfaces. The first is bare TiN(100), and the second is amorphous Si₃N₄ with 4.3 NH₂ and 4.3 NH per nm²"], "method": "Plane-wave PAW DFT, on periodic slabs. Learned potentials quenched any glass and proposed the poses and paths, and r²SCAN+rVV10 refined the lowest, so it gives the structures, bond lengths and charges. The other functionals' energies are single points on those structures, with hybrids only where the slab has a gap. A lower pose or path may exist, and only a few sorts of first reaction were searched. On a layer those were up to three sorts at what is left of the surface, and one attack on the inhibitor.", "known_errors": "Such calculations failed our test of whether they predict a measured selectivity. A kinetic rule, which we fixed beforehand, turned their energies into a call of growth on one surface, on the other, or with no selectivity. It was right for 22 of 50 published cases (44%), where always saying “no selectivity” is right for 25. Of the 25 selective cases it got 6 and had 3 backwards, and it called 9 of the other 25 selective. Where all the functionals agreed it was right for 19 of 38. On 24 further cases it got 11, as does that same guess. This tests the slabs, the energies and that rule together, and says nothing of any one energy's accuracy. The simpler comparisons of rates that are given here weren't tested themselves, and neither they nor the methods' agreement should be read as a forecast of whether or where a film grows. Each surface is one small, ideal patch, which is taken to stay as it is. A rate is that of the most reactive site that was found, however scarce, so a face with few such sites can seem as reactive as one with many. Steps, grain boundaries, dirt, later reactions, the precursor's decomposition in the gas and the growth of nuclei are left out, so a ratio of first steps' rates isn't a film's selectivity. This method's transition states missed our check against measurements: r²SCAN+rVV10 put 18 of 19, mostly of small molecules on silicon and metals, lower against the gas than experiments do, and was off by 0.38 eV on average (76% of their mean size, or 3.7 decades in a rate at 250 °C), and rev-vdW-DF2 by 0.30 eV (59%). A second check judged r²SCAN+rVV10's mean errors by pass marks that we fixed beforehand. Its measurements are mostly of small molecules, and its desorptions mostly of weakly bound ones, near 200 K. The 55 free-energy barriers to desorption from metals were 22% off, mostly too high, which passes, but is no better than guessing one value for all (rev-vdW-DF2 was 30% off, mostly too low, and misses). Without Au and Ag r²SCAN+rVV10's error is 32%, which would miss. The 31 on bare oxides and graphite were 18% off, which passes (rev-vdW-DF2 was 29% off, and misses). The 20 prefactors of desorption were 1.5 decades off, mostly too high, which only just passes, but is no better than guessing one value for all. The 16 free-energy barriers to a first reaction on metals were 26% off, mostly too low, which misses (rev-vdW-DF2 was 26% off, mostly too low, and misses). The 14 free-energy barriers to a layer's decomposition on metals were 51% off, mostly too high, which misses, and is no better than guessing one value for all (rev-vdW-DF2 was 50% off, and misses). The worst was four times too high, in a perfect layer that left its fragments no free site, and 3 more layers gave no value. The 10 chances that a precursor reacts at a collision were 4.2 decades off, too high in 8, which misses, and is no better than guessing one value for all (rev-vdW-DF2 was 4.0 decades off, too high in 8, and misses). About half of those references are our estimates from the dose that saturates a face, whereas the calculation is for its best site. The 12 chances that H₂ or CH₄ reacts at a collision with a metal were 1.6 decades off, too high in 12, which passes (rev-vdW-DF2 was 1.0 decades off, too high in 10, and passes). The 43 full layers' densities were 27% off, which misses. On metals the outcome was right for 42 of 43 molecules that react on heating, and 18 of 27 that leave whole, which misses. Another 5 of its slowest cases hadn't ended. No rate was checked for a precursor of Mo, Ru or Hf, on a native oxide, or for any precursor on a layer. The Si₃N₄ slab isn't in its lowest form. The values here count from the slab as it was prepared, unless they say otherwise.", "definitions": "Energies are electronic ones, in eV, with no zero-point term. A binding energy, a top and a reaction energy count from the surface and the molecule apart, and are negative where they lie lower. A reaction's top is its highest saddle, or what stands in for one, and its products may lie higher still. Its barrier is that top above the whole molecule's bound state, as it's given. No barrier was searched between that state and the gas or a path's start, so the desorption barrier is taken as the binding's size. A reaction's values are those of the site where its path was followed, and its product may lie lower at another. A table of the fastest reaction's rates takes each method's own fastest at each temperature. But on a layer each reaction's way in from the gas was followed too, and gives the top where it's the harder step. A layer's loss counts from the intact layer, with any co-reactant apart. It's that of one of the better-held molecules, so a weaker one may go sooner, and the last ones later. A method that has no value for it is given r²SCAN+rVV10's in the fates. Those and the uptakes are a freshly dosed layer's, before any co-reactant. A star marks what is bound to the surface, and ·H a molecule or ligand that has taken up a hydrogen.", "rates": {"about": "Rates are by transition-state theory, from each named method's energies on r²SCAN+rVV10's structures, with a value for each temperature. The spread is the range of the methods' logarithms. rev-vdW-DF2 and optB88-vdW are close kin, so their agreement shows little. Gases are ideal, with their translation, rigid rotation, symmetry number and spin. Calculated vibrations are r²SCAN+rVV10's harmonic ones, of the whole molecule and of the surface's light atoms that it engages. A small imaginary one counts as real, and any under 50 cm⁻¹ is raised to that. Estimated vibrations come from a rule of ours, which turns a gas's rigid motions into soft vibrations and is fitted to calculated ones, so their prefactors are only typical ones. On 919 calculated states, most of them outside that fit, it misses the free energy's thermal part by 12% on average (about 13-fold in a rate at 280 °C), and by far more with bulky ligands, so it's shifted to match a like calculated state where there is one. For a bulky precursor that is bonded or reacting on an insulator's layer, that shift instead comes from fits of ours to how tightly its structure is held, made on about 4,000 calculated states. With each face left out in turn, they miss those states' thermal part by 5% on average (about threefold in a rate at 250 °C). They're less sure in the most crowded states, and at a top that is no saddle. On a conductor's layer the same fits are used, and are less sure, since they were made on insulators. They're corrected there by half of their mean miss on the clean face, for that precursor or else for others. Every site is taken to cover 0.2 nm², to match the calculated one, to ignore its neighbours and to trap each molecule that strikes it while it's empty. Desorption follows from that by detailed balance. “At once” marks a constant over kT/h, about 10¹³ s⁻¹, where this theory fails and no spread is given. A reaction's rate is how fast an unreacted site is converted for good, if that were its only reaction. A product can fall back until its by-product leaves, or until a further step uses it up, which is assumed to take a second. Only the time that a site spends unreacted is counted, so a rate can exceed that step's. A reaction with no barrier, whose product lies below the bound molecule, is taken straight from the gas, with no wait as that molecule, so its rate is an upper limit. A layer's group that leaves as a molecule counts as lost only once it's in the gas. An H atom that splits off an arriving molecule on a metal is assumed not to return. The rate includes the wait for a molecule, so it can't exceed the collisions, and methods that all reach that limit may still differ on the barrier. Tunnelling, other conformers and a weakly bound molecule's free gliding are left out, so the spread isn't the whole error. These are single steps on an ideal face, and not rates of growth.", "celsius": [150, 250, 350], "pressures_Pa": {"precursor": 10, "inhibitor": 100}}, "surfaces": {"TiN(100)": {"is": "bare TiN(100)", "work_function_eV": {"r²SCAN+rVV10": 2.79}}, "Si₃N₄": {"is": "amorphous Si₃N₄ with 4.3 NH₂ and 4.3 NH per nm²", "note": "This is one patch of 1.2 nm² of one glass, whose sites differ from each other and from other patches'. Its top has tetrahedra that share an edge, which may be unusually reactive.", "slab's_band_edges_from_the_vacuum_eV": {"r²SCAN+rVV10": {"highest_filled": -4.53, "lowest_empty": -0.76}, "HSE06-D3(BJ)": {"highest_filled": -5.15, "lowest_empty": -0.75}}}}, "precursor_on_the_clean_surfaces": {"TiN(100)": {"cell": "1.16 nm², 104 atoms before the gas, 3×3 k-points and 510 eV", "doubts": ["Some of these results are doubtful; see the notes after them."], "whole_molecule": {"held_by": "no bond or hydrogen bond, going by distances", "shortest_distances_Å": {"its C to the face's Ti": 2.78}, "bader_charge_of_the_bound_molecule_e": -0.08, "binding_energy_eV": {"r²SCAN+rVV10": -1.09, "rev-vdW-DF2": -0.86, "optB88-vdW": -1.1, "spread": "0.24 eV (22%)"}, "vibrations": "calculated", "desorption": {"log10_prefactor_per_second_at_250_C": 17.9, "log10_rate_constant_per_second": {"r²SCAN+rVV10": [5.9, 8.2, 9.8], "rev-vdW-DF2": [8.6, 10.4, 11.6], "optB88-vdW": [5.8, 8.2, 9.7], "spread": [2.8, 2.2, 1.9]}}}, "fastest_reaction_by_r²SCAN+rVV10_at_250_C": {"equation": "Ru(EtCp)₂ → C₁₄H₁₇Ru* + H*, by C–H scission, on the face's metal atoms", "doubts": ["Some of these results are doubtful; see the notes after them."], "sort": "scission of one of its C–H bonds on the face's metal atoms", "lengths_at_its_top_Å": {"C–H, parting": 2.07}, "bader_charge_of_the_gas's_atoms_at_its_end_e": -1.14, "reaction_energy_eV": {"r²SCAN+rVV10": -0.68, "rev-vdW-DF2": -0.2, "optB88-vdW": -0.58, "spread": "0.48 eV (71%)"}, "vibrations": "calculated", "log10_prefactor_per_second_at_250_C": 13.2, "notes_on_the_results": {"doubts": ["By r²SCAN+rVV10 at 250 °C its H could return within a second, so its rate holds only if that H is carried off.", "On its path the molecule comes near its periodic image, so the values include that contact.", "Its reaction energy is that of a lower form of the product, to which no way was calculated."]}}, "other_reactions": [{"equation": "Ru(EtCp)₂ → C₁₄H₁₇Ru* + H*, by C–H scission, with the H going to the face's N", "doubts": ["Some of these results are doubtful; see the notes after them."], "r²SCAN+rVV10": {"reaction_energy_eV": -0.38}, "notes_on_the_results": {"doubts": ["At 250 °C its product mostly falls back.", "On its path the molecule comes near its periodic image, so the values include that contact."]}}, {"equation": "Ru(EtCp)₂ → Ru(EtCp)* + EtCp*", "r²SCAN+rVV10": {"reaction_energy_eV": -1.98}}], "notes_on_the_results": {"doubts": ["The program warned of the electronic state or energy of the bound molecule (density in vacuum)."]}}, "Si₃N₄": {"cell": "1.16 nm², 105 atoms before the gas, 1×1 k-points and 510 eV", "doubts": ["Some of these results are doubtful; see the notes after them."], "whole_molecule": {"held_by": "no bond or hydrogen bond, going by distances", "shortest_distances_Å": {"its H to the face's Si": 2.65}, "bader_charge_of_the_bound_molecule_e": -0.01, "binding_energy_eV": {"r²SCAN+rVV10": -0.91, "rev-vdW-DF2": -0.8, "optB88-vdW": -1.08, "HSE06-D3(BJ)": -1.05, "ωB97M-V": -1.04, "spread": "0.28 eV (31%)"}, "vibrations": "calculated", "desorption": {"log10_prefactor_per_second_at_250_C": 17.6, "log10_rate_constant_per_second": {"r²SCAN+rVV10": [8.0, 9.8, 11.0], "rev-vdW-DF2": [9.3, 10.9, 12.0], "optB88-vdW": [6.0, 8.2, 9.7], "HSE06-D3(BJ)": [6.3, 8.5, 9.9], "ωB97M-V": [6.5, 8.6, 10.0], "spread": [3.3, 2.7, 2.3]}}}, "fastest_reaction_by_r²SCAN+rVV10_at_250_C": {"equation": "N–H* + Ru(EtCp)₂ → N–Ru(EtCp)* + EtCpH", "doubts": ["Some of these results are doubtful; see the notes after them."], "sort": "exchange of its EtCp with the face's N–H", "lengths_at_its_top_Å": {"N–H, parting": 1.43, "H–C, forming": 1.29, "Ru–N, forming": 2.11}, "reaction_energy_with_the_by_product_in_the_gas_eV": {"r²SCAN+rVV10": 1.74, "rev-vdW-DF2": 1.67, "optB88-vdW": 1.47, "HSE06-D3(BJ)": 1.69, "ωB97M-V": 1.82, "spread": "0.35 eV (20%)"}, "desorption_barrier_of_the_by_product_eV": {"r²SCAN+rVV10": 0.66, "rev-vdW-DF2": 0.56, "optB88-vdW": 0.74, "HSE06-D3(BJ)": 0.54, "ωB97M-V": 0.48, "spread": "0.26 eV (39%)"}, "vibrations": "calculated", "log10_prefactor_per_second_at_250_C": 12.3, "notes_on_the_results": {"doubts": ["A stretch of its way has no located saddle, and a higher one may lie there.", "A path with a saddle 0.18 eV lower was passed over, for its poorer product or its other stages."]}}, "notes_on_the_results": {"doubts": ["The bound molecule comes within 2.7 Å of its periodic image, so its energy includes that contact."]}}}, "inhibitor_on_the_clean_surfaces": {"TiN(100)": {"cell": "1.16 nm², 104 atoms before the gas, 3×3 k-points and 510 eV", "whole_molecule": {"held_by": "1 bond between its S and the face's Ti", "shortest_distances_Å": {"its S to the face's Ti": 2.62}, "bader_charge_of_the_bound_molecule_e": -0.09, "binding_energy_eV": {"r²SCAN+rVV10": -1.08, "rev-vdW-DF2": -0.93, "optB88-vdW": -1.09, "spread": "0.16 eV (15%)"}, "vibrations": "calculated", "desorption": {"log10_prefactor_per_second_at_250_C": 17.3, "log10_rate_constant_per_second": {"r²SCAN+rVV10": [5.4, 7.7, 9.2], "rev-vdW-DF2": [7.2, 9.2, 10.4], "optB88-vdW": [5.3, 7.6, 9.2], "spread": [1.9, 1.6, 1.2]}}}, "fastest_reaction_by_r²SCAN+rVV10_at_250_C": {"equation": "Et₂S₂ → C₂H₅S* + C₂H₅S*", "doubts": ["Some of these results are doubtful; see the notes after them."], "sort": "scission of its S–S bond", "bader_charge_of_the_gas's_atoms_at_its_end_e": -1.18, "reaction_energy_eV": {"r²SCAN+rVV10": -3.01, "rev-vdW-DF2": -2.58, "optB88-vdW": -2.82, "spread": "0.43 eV (14%)"}, "vibrations": "calculated", "notes_on_the_results": {"doubts": ["No barrier was found on the path to its product, so its rate is an upper limit.", "Its reaction energy is that of a lower form of the product, to which no way was calculated."]}}}, "Si₃N₄": {"cell": "1.16 nm², 105 atoms before the gas, 1×1 k-points and 510 eV", "whole_molecule": {"held_by": "2 hydrogen bonds between its S and the face's H", "shortest_distances_Å": {"its S to the face's H": 2.51}, "bader_charge_of_the_bound_molecule_e": 0.01, "binding_energy_eV": {"r²SCAN+rVV10": -0.73, "rev-vdW-DF2": -0.66, "optB88-vdW": -0.87, "HSE06-D3(BJ)": -0.89, "ωB97M-V": -0.79, "spread": "0.23 eV (32%)"}, "vibrations": "calculated", "desorption": {"log10_prefactor_per_second_at_250_C": 17.0, "log10_rate_constant_per_second": {"r²SCAN+rVV10": [9.6, 11.1, 12.0], "rev-vdW-DF2": [10.4, 11.7, 12.5], "optB88-vdW": [7.9, 9.7, 10.9], "HSE06-D3(BJ)": [7.7, 9.5, 10.7], "ωB97M-V": [8.8, 10.4, 11.5], "spread": [2.7, 2.2, 1.8]}}}, "reactions": "None was found, of the sorts that are searched."}}, "inhibitor_layers": {"TiN(100)": {"form": "a layer of C₂H₅S from Et₂S₂, held by S–Ti bonds (Et₂S₂ → 2 C₂H₅S*)", "doubts": ["Some of these results are doubtful; see the notes after them."], "molecules_in_the_cell": 5, "molecules_per_nm2": 2.8, "height_Å": 5.3, "bonds_to_the_face": {"S–Ti": {"for_each_molecule": 4.0, "mean_Å": 2.57}}, "share_of_the_face_hidden_from_above": 0.97, "widest_opening_from_above_Å": 0.9, "widest_opening_with_one_missing_Å": 2.7, "energy_of_adding_the_first_eV": {"r²SCAN+rVV10": -2.97, "rev-vdW-DF2": -2.53, "optB88-vdW": -2.76, "spread": "0.44 eV (15%)"}, "loss_by_heat": {"equation": "C₂H₅S* → C₂H₄ + SH*", "doubts": ["Some of these results are doubtful; see the notes after them."], "reaction_energy_with_the_by_product_in_the_gas_eV": {"r²SCAN+rVV10": 1.46, "rev-vdW-DF2": 1.34, "optB88-vdW": 1.39, "spread": "0.12 eV (8%)"}, "vibrations": "calculated and estimated", "log10_rate_per_molecule_per_second": {"rev-vdW-DF2": [-8.0, -3.7, -0.8], "optB88-vdW": [-7.5, -3.3, -0.5]}, "notes_on_the_results": {"doubts": ["The layer is crowded, in that its weakest molecule gains 0.5 eV less than a lone one in r²SCAN+rVV10. Any one molecule's loss can relieve that, so a fast loss may only thin the layer."]}}, "notes_on_the_results": {"doubts": ["The program warned of the cell with 5 molecules (density in vacuum).", "The program warned of the cell with 6 molecules (density in vacuum)."]}}, "Si₃N₄": {"no_layer": "No layer was built, since by r²SCAN+rVV10 the whole molecule leaves within a second even at 100 °C, and no reaction that was found would leave a lasting product within an hour at 1 kPa and up to 400 °C."}}, "precursor_on_a_full_layer": {"TiN(100)": {"cell": "1.78 nm², with 240 atoms in the slab and its layer, 2×2 k-points and a cutoff of 510 eV", "not_searched": ["The clean face's reaction Ru(EtCp)₂ → Ru(EtCp)* + EtCp* wasn't searched here.", "The clean face's reaction Ru(EtCp)₂ → C₁₄H₁₇Ru* + H*, by C–H scission, with the H going to the face's N wasn't searched here."], "whole_molecule": {"held_by": "no bond or hydrogen bond, going by distances", "shortest_distances_Å": {"its H to an inhibitor's H": 2.28}, "height_of_its_Ru_above_the_undisturbed_layer's_highest_heavy_atom_Å": 2.9, "bader_charge_of_the_bound_molecule_e": 0.01, "binding_energy_eV": {"r²SCAN+rVV10": -0.66, "rev-vdW-DF2": -0.55, "optB88-vdW": -0.83, "spread": "0.28 eV (42%)"}, "vibrations": "estimated", "desorption": {"log10_prefactor_per_second_at_250_C": 18.2, "log10_rate_constant_per_second": {"r²SCAN+rVV10": [11.7, 13.0, "at once"], "rev-vdW-DF2": ["at once", "at once", "at once"], "optB88-vdW": [9.7, 11.3, 12.4]}}}}}, "precursor_on_a_layer_with_one_molecule_missing": {"TiN(100)": {"cell": "1.78 nm², with 224 atoms in the slab and its layer, 2×2 k-points and a cutoff of 510 eV", "not_searched": ["The clean face's reaction Ru(EtCp)₂ → Ru(EtCp)* + EtCp* wasn't searched here.", "The clean face's reaction Ru(EtCp)₂ → C₁₄H₁₇Ru* + H*, by C–H scission, with the H going to the face's N wasn't searched here."], "whole_molecule": {"held_by": "no bond or hydrogen bond, going by distances", "shortest_distances_Å": {"its H to an inhibitor's H": 2.11}, "height_of_its_Ru_above_the_undisturbed_layer's_highest_heavy_atom_Å": 1.6, "bader_charge_of_the_bound_molecule_e": 0.0, "binding_energy_eV": {"r²SCAN+rVV10": -0.79, "rev-vdW-DF2": -0.69, "optB88-vdW": -0.98, "spread": "0.29 eV (37%)"}, "vibrations": "estimated", "desorption": {"log10_prefactor_per_second_at_250_C": 18.2, "log10_rate_constant_per_second": {"r²SCAN+rVV10": [10.1, 11.7, 12.7], "rev-vdW-DF2": [11.4, 12.7, "at once"], "optB88-vdW": [7.9, 9.9, 11.2], "spread": [3.5, 2.8, null]}}}, "fastest_reaction_by_r²SCAN+rVV10_at_250_C": {"equation": "Ru(EtCp)₂ → C₁₄H₁₇Ru* + H*, by C–H scission, on the face's metal atoms", "doubts": ["Some of these results are doubtful; see the notes after them."], "sort": "scission of one of its C–H bonds on the face's metal atoms", "lengths_at_its_top_Å": {"C–H, parting": 1.76}, "reaction_energy_eV": {"r²SCAN+rVV10": 1.13, "rev-vdW-DF2": 1.41, "optB88-vdW": 0.97, "spread": "0.44 eV (39%)"}, "vibrations": "estimated", "log10_prefactor_per_second_at_250_C": 12.6, "notes_on_the_results": {"doubts": ["By r²SCAN+rVV10 at 250 °C its H could return within a second, so its rate holds only if that H is carried off.", "Other bonds changed too, or an inhibitor was pushed up, and the energies include that."]}}}}, "comparison": {"about": "These are calculated steps on ideal slabs, and no forecast of whether or where a film grows, even where the methods agree. A rule that we built on such steps called 22 of 50 published cases of selective deposition rightly (44%), where always saying “no selectivity” gets 25. What follows comes from the same states as the rates above. The precursor's uptake is how often an empty site gains it for at least a second. Where the bound molecule stays that long, every collision is assumed to count, less any that a calculated saddle before that state turns back. Otherwise it's the collisions times the chance of its likeliest reaction that leaves its central atom there. It has a range where a product can fall back or carry that atom off, or where the whole molecule, if it ignored its neighbours, would fill most sites but leaves within a second, as the further step that uses that state up takes a second or no time. Where r²SCAN+rVV10 has a by-product leave within that second, its calculated exit is the further step, and gives no range. By our own criterion the inhibitor stays where a lone molecule takes the layer's form within 100 s at 100 Pa, and then can't return to the gas within a second. A form that loses an H to a metal, or an acidic one to a bare metallic nitride's N or a metal's adsorbed O (whose hop to the metal is assumed), stays instead unless it's over 0.2 eV uphill in free energy, with that H adsorbed or gone as H₂ at 0.1 Pa, and always where we lack the H's energy. The layer is then taken to be complete, unless heat removes one of its molecules, or takes one over the top of a scission on a metal (other than a β hydrogen's), within a second, which may only thin it, and the precursor then has no rate. Nor has it where a form that wouldn't last crosses such a top, or loses one of two fragments other than H, sooner than it returns to the gas. Otherwise, where no form stays the surface is taken to be clean, though a few molecules may still break there, and where only another form does, whose layer wasn't calculated, the precursor has no rate. A layer is full by our own cut-off on what a further molecule gains, and a missing molecule's site is as it was before the inhibitor came. Further bonds, cross-links and reactions of a molecule's leftover ligands are left out, and only a few sorts of loss were searched. A form that has given off a by-product is assumed not to return, though on a hydroxylated oxide it might, by taking a neighbouring OH's proton.", "the_inhibitor's_fate": {"TiN(100)": {"rev-vdW-DF2": ["stays", "stays", "stays unless it decomposes, but may thin as its last molecule goes back"], "optB88-vdW": ["stays", "stays", "stays unless it decomposes"]}, "Si₃N₄": {"r²SCAN+rVV10": ["doesn't stay", "doesn't stay", "doesn't stay"], "rev-vdW-DF2": ["doesn't stay", "doesn't stay", "doesn't stay"], "optB88-vdW": ["doesn't stay", "doesn't stay", "doesn't stay"], "HSE06-D3(BJ)": ["doesn't stay", "doesn't stay", "doesn't stay"], "ωB97M-V": ["doesn't stay", "doesn't stay", "doesn't stay"]}}, "log10_of_the_precursor's_uptake_on_TiN(100)_over_that_on_Si₃N₄": {"without the inhibitor": {"r²SCAN+rVV10": ["16.6 to 21.8", "13.5 to 17.7", "11.4 to 15.0"], "rev-vdW-DF2": ["14.8 to 18.7", "12.1 to 15.2", "10.2 to 12.9"], "optB88-vdW": ["14.2 to 17.1", "11.6 to 13.9", "9.8 to 11.8"], "spread": [4.7, 3.8, 3.2]}}, "at_250_C": {"the inhibitor": "By r²SCAN+rVV10, on TiN(100) the inhibitor stays, and on Si₃N₄ it doesn't stay. On TiN(100) no rate is given for the layer's loss by H₂.", "without the inhibitor": "By r²SCAN+rVV10, on TiN(100) the precursor is taken up by reacting (Ru(EtCp)₂ → C₁₄H₁₇Ru* + H*, by C–H scission, on the face's metal atoms), at about 10^-3 s⁻¹, or at about 10^1 s⁻¹ if the product of another path (Ru(EtCp)₂ → C₁₄H₁₇Ru* + H*, by C–H scission, with the H going to the face's N), which can fall back, is used up at once. On TiN(100) that holds only if the H that it loses doesn't return. On Si₃N₄ the precursor is taken up by reacting (N–H* + Ru(EtCp)₂ → N–Ru(EtCp)* + EtCpH), at under 10^-10 s⁻¹. On Si₃N₄ part of that reaction's way has no calculated top, so the rate may be too high. On Si₃N₄ that reaction may have an easier way than the one that is given, so the rate may be too low. Its calculated uptake is at least tenfold faster on TiN(100) by all 3 methods."}}, "run_times": {"about": "Measured hours of all the calculations that this pair draws on, most of which other records share. A card is a GPU.", "programs": ["dft", "dft", "PET-MAD-S 1.6.0", "simple-dftd3 1.7"], "r²SCAN+rVV10": {"core_hours": 1794.75, "card_hours": 0.33}, "rev-vdW-DF2": {"core_hours": 124.95}, "optB88-vdW": {"core_hours": 151.45}, "HSE06-D3(BJ)": {"core_hours": 0.87, "card_hours": 0.03}, "ωB97M-V": {"core_hours": 5.86, "card_hours": 0.05}, "searches, and other runs": {"core_hours": 617.85, "card_hours": 0.13}}}